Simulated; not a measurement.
{"formula": "Na3AlP3O9N", "space_group": "P2_13", "property": "Bader charges", "method": {"name": "r²SCAN, with Bader's analysis of the density", "program": "our DFT code", "known_error": "In our tests on over 100 crystals, our DFT code's and VASP's mean charges of an element differed by 0.01 e in the median, and by about 0.3 e at most, in perchlorates, where our DFT code's match a calculation with all the electrons."}, "notes": ["A Bader charge is not an oxidation state: in a salt it's usually smaller, and in an alloy it also counts how the atoms share the space.", "Our own script averages the atoms' charges, and gives any maximum of the density on a bond between two like atoms of a non-metal or metalloid to those atoms.", "The remaining notes are on the crystal's structure and ground state.", "The gap in r²SCAN is typically 20 to 30% too narrow, by our tests."], "values": {"mean_charges_e": {"Na": 0.9, "Al": 2.62, "P": 3.82, "O": -1.62, "N": -2.25}, "mean_basin_volumes_Å3": {"Na": 9.0, "Al": 3.2, "P": 2.9, "O": 16.3, "N": 14.0}}, "structure": {"cell": {"a": 9.279}, "sites": [["Na", "4a", 0.0102, 0.0102, 0.0102], ["Na", "4a", 0.3917, 0.3917, 0.3917], ["Na", "4a", 0.7992, 0.7992, 0.7992], ["Al", "4a", 0.5813, 0.5813, 0.5813], ["P", "12b", 0.0784, 0.2406, 0.3293], ["O", "12b", 0.0019, 0.1011, 0.3714], ["O", "12b", 0.0315, 0.8457, 0.2349], ["O", "12b", 0.0511, 0.8375, 0.8099], ["N", "4a", 0.1924, 0.1924, 0.1924]], "relaxed_in": "r²SCAN", "starting_structure": "a measured one from the Crystallography Open Database"}, "ground_state": {"method": "r²SCAN", "program": "our DFT code", "energy_above_hull_meV_per_atom": 0, "magnetic_order": "none"}, "run_times": {"this_property": ["Our DFT code, r²SCAN single point with Bader charges (68 atoms, 54 k-points): 43 s on 16 vCPUs (AMD EPYC)."]}}